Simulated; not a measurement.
{"formula": "ScAs", "space_group": "P6_3/mmc", "property": "optical response and colour of a metal", "method": {"name": "r²SCAN", "program": "dft", "known_error": "In our tests on 21 metals, its reflectance near 633 nm missed the measured one by 4 percentage points in the median, but by 19 to 28 in copper, TiN and AuAl₂, and in an earlier test by 38 in VN."}, "notes": ["The spectrum is that of independent particles, without local fields or spin–orbit coupling. The free electrons' damping isn't calculated, but taken as 0.1 eV. The transitions between bands are smeared by 0.1 eV, and their lifetimes, which would smooth peaks and dips, are left out.", "A reflectance is a flat surface's at normal incidence, and the colour is that of its mirror reflection in daylight. They and ε are means over polarisations. The film is free-standing and has that mean ε, and the sunlight is AM1.5G. The sphere is far smaller than the wavelength, and a value for a range is a mean over photon energy.", "The lowest plasmon is taken as the first energy at which ε₁ rises through zero with an ε₂ under 2, or under 5 if that zero is sharp. The strongest peak of energy loss can lie far higher. Over 8 eV ε₁ often grazes zero, so the plasmon can be many eV wide, and another zero could have counted. Its energy hasn't been tested against measurement."], "values": {"unscreened_plasma_energy_of_free_electrons_eV": 1.99, "least_unscreened_plasma_energy_over_polarisations_eV": 1.64, "polarisation_of_plasmon_and_onset": "across c", "lowest_plasmon_eV": 9.81, "interband_onset_eV": null, "reflectance_percent": {"450 nm": 40, "550 nm": 40, "633 nm": 39, "650 nm": 39}, "permittivity_at_633_nm": {"ε1": 9.7, "ε2": 11}, "interband_ε2": {"0.5 eV": 10, "0.75 eV": 11, "1 eV": 13, "1.25 eV": 13, "1.5 eV": 12, "2 eV": 11, "3 eV": 14, "5 eV": 9.6}, "colour_CIELAB": {"L*": 69, "a*": 0, "b*": -1, "C*": 1}, "sunlight_absorbed_by_an_opaque_piece_percent": 59, "daylight_through_a_10_nm_film_percent": 35, "width_of_hyperbolic_range_eV": 0.0, "absorption_of_a_small_sphere_in_water_um2_per_um3": {"400 to 700 nm": 12, "700 to 1350 nm": 4.9}, "mean_interband_ε2_from_800_to_2500_nm": 12}, "structure": {"cell": {"a": 3.847, "c": 6.591}, "sites": [["Sc", "2a", 0, 0, 0], ["As", "2c", "1/3", "2/3", 0.25]], "relaxed_in": "r²SCAN", "starting_structure": "a calculated one from the Alexandria database"}, "ground_state": {"method": "r²SCAN", "program": "dft", "energy_above_hull_meV_per_atom": 83, "magnetic_order": "none"}, "notes_on_the_results": {"notes": ["The free electrons' plasma energy is 1.99 eV (2.1 across c and 1.6 along c). The plasmon is given for light polarised across c, where the crystal conducts best. That polarisation's ε₁ first rises through zero at 0.41 eV, but with an ε₂ of 14 that is too damped to count as a plasmon. The lowest zero that is sharp, or has little loss, is the plasmon at 9.81 eV.", "Up to 8 eV, the mean ε₂ of the transitions between bands has local peaks of 13 at 1.1 eV and 14 at 3.0 eV. For light polarised across c, the ε₂ of the transitions between bands is already over 1 at 0.3 eV, the lowest energy that is looked at, so no onset is given. A clear window, in which it stays under 1 just above the plasmon, is looked for only where the plasmon lies under 5 eV.", "The absorption of a small sphere of it in water has no strong, clear peak between 0.5 and 5 eV, but rises to 46 μm² per μm³ by 5 eV. The sphere's plasmon needs ε₁ near −3.5 and a small ε₂.", "From 3.52 eV to 4.67 eV, ε₁ is negative for one polarisation and positive for another, and that is the widest of several such stretches. But to count as hyperbolic it has to be larger in size than ε₂ in both, and no such range is 0.05 eV wide. Within that stretch it comes nearest at 3.80 eV, where ε is 3.3 + 8.5i across c and −2.0 + 13i along c.", "The remaining notes are on the crystal's structure and ground state.", "The crystal lies 83 meV per atom above another structure of this formula, a measured one (COD 1527138) in space group Fm-3m."]}, "run_times": {"this_property": ["r²SCAN single point with independent-particle optics (4 atoms, 847 k-points, 62 bands, k·p interpolation between the k-points): 35 s on 4 vCPUs (Intel Xeon)."]}}